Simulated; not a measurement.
{"material": "perovskite SrHfO₃ with 1 Mg for Hf and 2 Nb for Hf in 8 formula units, in the lowest arrangement found, stress-free", "wanted": "its permittivity, soft modes and gap, as a capacitor's dielectric", "series": ["perovskite SrMO₃ with 1 Mg for M and 2 Nb for M in 8 formula units, in the lowest arrangement found, stress-free: M changes", "perovskite SrHfO₃ with 1 Mg for Hf in 8 formula units, made neutral, in the lowest arrangement found, stress-free: what makes it neutral changes", "perovskite SrHfO₃ with 1 M for Hf and 2 Nb for Hf in 8 formula units, in the lowest arrangement found, stress-free: M changes", "perovskite SrHfO₃ with 1 Mg for Hf and 2 M for Hf in 8 formula units, in the lowest arrangement found, stress-free: M changes", "perovskite AHfO₃ with 1 Mg for Hf and 2 Nb for Hf in 8 formula units, in the lowest arrangement found, stress-free: A changes"], "method": "Plane-wave PAW DFT in VASP 6.6.1 (a patched build, r10), at 0 K and without spin, in a neutral periodic cell, Sr₈Hf₅MgNb₂O₂₄. It has a cutoff of 600 eV, mostly the GW potentials, a correction for Pulay stress, and 8 k-points, moved a quarter of a step off Γ. The learned potential PET-MAD relaxed all 6 distinct arrangements of the added and missing atoms. It then searched for distortions from 190 shaken starts, and PBEsol relaxed its lowest 3 minima and went on from the lowest. The arrangements had two searches, of which the second and longer favoured symmetric ones, and replaced the first only if PBEsol put it 3 meV per formula unit lower. As the cell repeats, its added Mg and Nb atoms form endless sheets of sites under 4 Å apart. Each functional relaxed the atoms and the lattice itself, and went on downhill wherever a vibration at Γ was unstable, alone or with a strain, whose stiffness was taken from the learned potential. So only distortions with this cell's period were tried. Force constants are by central differences: along all 117 directions in PBEsol, and along the soft and polar ones (21 in r²SCAN+rVV10 and 20 in the LDA) in the others, with PBEsol's between the rest. Optical permittivities and Born charges are by perturbation theory, which VASP doesn't have for meta-GGAs. So each permittivity that is labelled r²SCAN+rVV10 has that functional's structure and forces, but PBEsol's optical part and Born charges on that structure. For fields of 1 MV/cm, the atoms are relaxed at fixed strain under the field's forces on their zero-field Born charges, with the symmetry that the field leaves. Gaps are on a finer mesh through Γ. A hybrid's is for the r²SCAN+rVV10 structure, as PBEsol's gap there plus the hybrid's change from it on a coarse mesh. The dielectric-dependent hybrid is PBE0 with its share of exact exchange set to 1 over PBEsol's mean optical permittivity there.", "definitions": "Permittivities are relative and at fixed strain, for one domain with classical ions at 0 K, and have no part from moving walls, hopping defects or carriers. a, b and c are the conventional axes of the ideal perovskite structure, as this cell deforms them. Where it shears them, values along a, b and c are along the three perpendicular directions that lie nearest to them. A mean is a third of the trace. A numerical range is for every force constant being 0.1 eV/Å² stiffer or softer, and a permittivity is given as over a value where a direction that carries a dipole is too flat to resolve. The permittivity between two fields is the change in electric displacement over the change in field, each applied to the relaxed cell. An axis's soft mode is the lowest transverse vibration that gives at least a tenth of the ions' permittivity along it, or else the one that gives most. Where several give about a tenth, a slight change in the forces can change which that is. A negative frequency is an imaginary one. A polar distortion is one that allows a polarisation which the ions on their ideal sites wouldn't, and may be only a dopant's off-centring. Shifts are from the nearest ideal sites, less the anions' mean shift. Their polarisation has no part from the electrons, and includes that of the atoms that move around a dopant or vacancy, which isn't ferroelectricity. Space groups hold within 0.012 Å, and coordinations are Hoppe's effective ones. A cell's framework is the bonds of the cations on Hf's sites, up to 1.3 times each one's mean length. The cell counts as its phase while it keeps most of the ideal framework's bonds, gains few others, and keeps roughly its shape, so it may be tilted, distorted, or rebuilt around a dopant.", "known_errors": ["Against measurements, where the first method is judged by marks that were set beforehand. In these checks alone, a cell with any polar distortion counts as having a 1/ε of 0, since none of the measured crystals is ferroelectric.", "1/ε of zirconates, hafnates, scandates and like perovskites at room temperature, in r²SCAN+rVV10, PBEsol and the LDA: 22 values are off by a mean 10%, 13% and 11%, or with signs −2.5%, −8% and −2.3% (mark 20%). That passes.", "1/ε between undoped oxides or their axes, in r²SCAN+rVV10, PBEsol and the LDA: 20 changes are off by 23%, 24% and 26% of their mean size (mark 50%); the sign is right in 20, 20 and 20 of 20 (mark 80%). That passes. Scored again afterwards, with each polar cell's own permittivity: 20 changes are off by 24%, 26% and 26% of their mean size; the sign is right in 20, 19 and 20 of 20.", "1/ε with doping or alloying, in rutile, perovskites and MgO, where Al in rutile has only a sign, in r²SCAN+rVV10, PBEsol and the LDA: 7 changes are off by 132%, 122% and 136% of their mean size (mark 50%); the sign is right in 8, 5 and 7 of 10 (mark 80%). That misses. Scored again afterwards, with each polar cell's own permittivity: 7 changes are off by 62%, 72% and 63% of their mean size; the sign is right in 8, 6 and 7 of 10.", "The permittivity in a field has no check against measurements for such oxides.", "Undoped oxides' soft modes at room temperature, in r²SCAN+rVV10, PBEsol and the LDA: 11 values are off by a mean 17%, 27% and 15%, or with signs −14%, −27% and −9% (mark 15%). That misses.", "Undoped oxides' lattice constants at room temperature, in r²SCAN+rVV10, PBEsol and the LDA: 12 values are off by a mean 0.2%, 0.3% and 1.2%, or with signs −0.2%, −0.3% and −1.2% (mark 0.5%). That passes.", "Undoped oxides' optical permittivity, which for the first method is PBEsol's on its structure, in r²SCAN+rVV10, PBEsol and the LDA: 7 values are off by a mean 15%, 16% and 15%, or with signs 15%, 16% and 15% (mark 10%). That misses.", "Undoped oxides' gaps, mostly optical ones, in HSE06, the dielectric-dependent hybrid, r²SCAN+rVV10, PBEsol and the LDA: 18 values are off by a mean 8%, 6%, 29%, 42% and 40%, or with signs −2.6%, 3.0%, −29%, −42% and −40% (mark 10%); 11 changes are off by 38%, 20%, 38%, 48% and 43% of their mean size (mark 50%); the sign is right in 10, 11, 10, 9 and 10 of 11 (mark 80%). That passes.", "A ferroelectric cell's permittivity is that of one frozen domain. So a dopant or strain that makes it more polar can lower it here, and yet raise it at room temperature, by bringing the Curie point nearer. No such permittivity has a check against measurements.", "A finer k-mesh moved a soft mode's force constant by up to 0.1 eV/Å² in rutile, anatase and SrTiO₃, which is about 3% of a permittivity of 100, and 30% of one of 1,000. Equivalent axes can differ by as much. Four cases were repeated whole on finer meshes, which moved their gaps by under 1%.", "In the first 63 repeats in Quantum ESPRESSO, with other potentials, PBEsol's 1/ε differed by a median 3%. Soft crystals differed more: KTaO₃'s permittivity was about 330 here and 2,500 there, and BaO's 109 and 75.", "A doped cell is one arrangement, and not an average over them. So the arrangement, and the cell's shape, can decide the sign of a change, and of a trend with the share.", "The learned potential slightly favours polar forms. Of the first 135 cells that were searched again from another seed, two ended lower, by 1 and 4 meV per formula unit. "], "static_permittivity_along_a_b_c": {"r²SCAN+rVV10": [37.3, 34.9, 33.2], "PBEsol": [40.6, 38.6, 35.7], "LDA": [35.9, 34.9, 31.8]}, "mean_static_permittivity": {"r²SCAN+rVV10": 35.2, "PBEsol": 38.3, "LDA": 34.2}, "principal_static_permittivities": {"r²SCAN+rVV10": [30.6, 32.4, 42.5], "PBEsol": [33.4, 36.2, 45.3], "LDA": [29.8, 32.3, 40.4]}, "optical_permittivity_along_a_b_c": {"PBEsol on the r²SCAN+rVV10 structure": [4.61, 4.58, 4.6], "PBEsol": [4.61, 4.57, 4.59], "LDA": [4.63, 4.59, 4.61]}, "along a (the most polarisable axis in PBEsol)": {"static_permittivity's_numerical_range": {"r²SCAN+rVV10": [36.3, 38.5], "PBEsol": [39.3, 42.0], "LDA": [34.9, 37.0]}, "permittivity_between_fields_of_±1_MV_per_cm": {"r²SCAN+rVV10": 37.1, "PBEsol": 40.3, "LDA": 35.8}, "polarisation_gained_in_each_field_uC_per_cm2": {"r²SCAN+rVV10": [3.2, 3.2], "PBEsol": [3.48, 3.48], "LDA": [3.08, 3.08]}, "energy_stored_in_each_field_J_per_cm3": {"r²SCAN+rVV10": [1.59, 1.59], "PBEsol": [1.73, 1.73], "LDA": [1.54, 1.54]}}, "soft_mode_along_a_b_c_per_cm": {"r²SCAN+rVV10": [187, 84, 160], "PBEsol": [88, 80, 153], "LDA": [185, 81, 161]}, "its_share_of_the_ions'_permittivity": {"r²SCAN+rVV10": [0.19, 0.11, 0.23], "PBEsol": [0.11, 0.11, 0.26], "LDA": [0.16, 0.12, 0.23]}, "the_cell's_lowest_and_highest_optical_vibration_per_cm": {"PBEsol": [67, 818]}, "gap_eV": {"r²SCAN+rVV10": 3.49, "PBEsol": 3.07, "LDA": 3.05, "HSE06": 4.55, "dielectric-dependent hybrid": 5.02}, "dielectric-dependent_hybrid's_share_of_exact_exchange": 0.218, "space_group": {"r²SCAN+rVV10": "P-1", "PBEsol": "P-1", "LDA": "P-1"}, "a_b_c_A": {"r²SCAN+rVV10": [4.04, 4.041, 4.048], "PBEsol": [4.036, 4.038, 4.046], "LDA": [4.001, 4.001, 4.01]}, "angles_deg": {"r²SCAN+rVV10": [90.0, 90.1, 90.0], "PBEsol": [90.1, 90.3, 90.0], "LDA": [90.1, 90.3, 90.0]}, "volume_per_formula_unit_A3": {"r²SCAN+rVV10": 66.1, "PBEsol": 65.93, "LDA": 64.2}, "mean_polar_shift_of_Hf_along_a_b_c_A": {"r²SCAN+rVV10": [0.0, 0.0, 0.0], "PBEsol": [0.0, 0.0, 0.0], "LDA": [0.0, 0.0, 0.0]}, "mean_angle_at_the_anions_that_join_octahedra_deg": {"r²SCAN+rVV10": 159.9, "PBEsol": 158.5, "LDA": 157.7}, "what_explains_them_in_r²SCAN+rVV10": {"by_element": {"Sr": {"mean_bond_A": 2.704, "shortest_bond_A": 2.485, "coordination": 8.8, "largest_shift_A": 0.23, "mean_PBEsol_born_charge_along_a_b_c_e": [2.54, 2.51, 2.55]}, "Mg": {"mean_bond_A": 2.086, "shortest_bond_A": 2.031, "coordination": 5.9, "largest_shift_A": 0.0, "mean_PBEsol_born_charge_along_a_b_c_e": [2.35, 2.72, 2.71]}, "Nb": {"mean_bond_A": 1.988, "shortest_bond_A": 1.949, "coordination": 6.0, "largest_shift_A": 0.0, "mean_PBEsol_born_charge_along_a_b_c_e": [7.08, 6.53, 6.54]}, "Hf": {"mean_bond_A": 2.072, "shortest_bond_A": 2.046, "coordination": 6.0, "largest_shift_A": 0.0, "mean_PBEsol_born_charge_along_a_b_c_e": [5.82, 5.86, 5.85]}, "O": {"largest_shift_A": 0.48, "mean_PBEsol_born_charge_along_a_b_c_e": [-2.75, -2.71, -2.73]}}, "framework's_bonds": {"ideal": 48, "lost": 0, "new": 0}, "valence_edge": {"over_the_mean_potential_at_the_oxygen_cores_eV": 121.8, "elements'_shares": {"O": 0.94}}, "conduction_edge": {"over_the_mean_potential_at_the_oxygen_cores_eV": 125.29, "elements'_shares": {"Nb": 0.62, "Hf": 0.2, "O": 0.14}}}, "changes": {"from": "perovskite SrHfO₃, stress-free", "1000 over the mean static permittivity": {"r²SCAN+rVV10": -8.0, "PBEsol": -7.2, "LDA": -6.8, "methods_agree_on_the_sign": "yes"}, "the permittivity between fields of ±1 MV/cm along the most polarisable axis": {"r²SCAN+rVV10": 9.0, "PBEsol": 8.9, "LDA": 6.6, "methods_agree_on_the_sign": "yes"}, "the gap, in eV": {"r²SCAN+rVV10": -1.29, "PBEsol": -1.11, "LDA": -1.09, "HSE06": -1.31, "dielectric-dependent hybrid": -1.37, "methods_agree_on_the_sign": "yes"}}, "r²SCAN+rVV10_structure": {"cell_A": [[8.081, 0.0, -0.006], [0.0, 8.083, -0.003], [-0.006, -0.003, 8.096]], "fractional_positions": {"Sr": "0.9941 0.0082 0.0185; 0.9982 0.0064 0.5061; 0.0158 0.4888 0.0049; 0.0156 0.4891 0.4787; 0.4844 0.0109 0.0213; 0.4842 0.0112 0.4951; 0.5018 0.4936 0.9939; 0.5059 0.4918 0.4815", "Mg": "0.2500 0.2500 0.2500", "Nb": "0.2500 0.2500 0.7500; 0.2500 0.7500 0.2500", "Hf": "0.2500 0.7500 0.7500; 0.7500 0.2500 0.2500; 0.7500 0.2500 0.7500; 0.7500 0.7500 0.2500; 0.7500 0.7500 0.7500", "O": "0.2698 0.2691 0.9894; 0.0009 0.2754 0.2282; 0.2291 0.9894 0.2292; 0.2302 0.2309 0.5106; 0.0055 0.2115 0.7711; 0.2919 0.0046 0.7648; 0.2843 0.7293 0.0043; 0.0056 0.7244 0.2150; 0.2709 0.5106 0.2708; 0.2157 0.7707 0.4957; 0.0020 0.7927 0.7834; 0.2081 0.4954 0.7352; 0.7277 0.2052 0.9983; 0.4991 0.2246 0.2718; 0.7813 0.9983 0.2883; 0.7723 0.2948 0.5017; 0.4945 0.2885 0.7289; 0.7201 0.0009 0.6985; 0.7143 0.7947 0.0009; 0.4944 0.7756 0.2850; 0.7187 0.5017 0.2117; 0.7857 0.7053 0.4991; 0.4980 0.7073 0.7166; 0.7799 0.4991 0.8015"}}, "run_times": ["a search with the learned potential PET-MAD (40 atoms): 359 s on 16 vCPUs (AMD EPYC).", "a search with the learned potential PET-MAD (40 atoms): 227 s on 32 vCPUs (AMD EPYC).", "PBEsol relaxation in VASP, 4 runs (40 atoms): 382 to 592 s each on 32 vCPUs (AMD EPYC, Intel Xeon).", "PBEsol forces on displaced atoms in VASP, 8 runs (40 atoms): 1,561 to 2,113 s each on 32 vCPUs (AMD EPYC).", "r²SCAN+rVV10 relaxation in VASP (40 atoms): 1,477 s on 32 vCPUs (AMD EPYC).", "PBEsol permittivity and Born charges by perturbation theory in VASP, 2 runs (40 atoms): 1,383 to 1,586 s each on 32 vCPUs (AMD EPYC, Intel Xeon).", "r²SCAN+rVV10 forces on displaced atoms in VASP, 8 runs (40 atoms): 577 to 1,075 s each on 32 vCPUs (AMD EPYC, Intel Xeon).", "r²SCAN+rVV10 relaxation under constant forces in VASP (40 atoms): 1,330 s on 32 vCPUs (AMD EPYC).", "r²SCAN+rVV10 levels on a fine mesh in VASP (40 atoms): 814 s on 32 vCPUs (AMD EPYC).", "PBEsol relaxation under constant forces in VASP (40 atoms): 280 s on 32 vCPUs (Intel Xeon).", "PBEsol levels on a fine mesh in VASP, 2 runs (40 atoms): 772 to 898 s each on 32 vCPUs (AMD EPYC).", "LDA relaxation in VASP (40 atoms): 1,238 s on 32 vCPUs (AMD EPYC).", "LDA forces on displaced atoms in VASP, 4 runs (40 atoms): 228 to 1,347 s each on 32 vCPUs (AMD EPYC).", "LDA permittivity and Born charges by perturbation theory in VASP (40 atoms): 1,798 s on 32 vCPUs (AMD EPYC).", "LDA relaxation under constant forces in VASP (40 atoms): 266 s on 32 vCPUs (AMD EPYC).", "LDA levels on a fine mesh in VASP (40 atoms): 787 s on 32 vCPUs (Intel Xeon).", "HSE06 single point in VASP (40 atoms): 1,957 s on 32 vCPUs (AMD EPYC).", "dielectric-dependent hybrid single point in VASP (40 atoms): 1,733 s on 32 vCPUs (AMD EPYC)."]}